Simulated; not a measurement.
{"formula": "NaBH4", "space_group": "P4_2/nmc", "property": "effective masses", "method": {"name": "r²SCAN without spin–orbit coupling or phonons, as the bare bands' conductivity masses, averaged over each edge's carriers at 300 K", "program": "The DFT code and BoltzTraP2 26.3.1", "known_error": "In our tests against HSE06 with spin–orbit coupling, r²SCAN's mean masses were 8% off for the electrons of 12 semiconductors and 13% off for the holes of nine, which were mostly too light."}, "notes": ["A carrier's mass is the harmonic mean over directions.", "The distance to the next band is the least at one k-point, among the states within 0.1 eV of the edge.", "Coordinates of k are in the reciprocal axes of the conventional cell.", "The remaining notes are on the crystal's structure and ground state.", "The gap in r²SCAN is typically 20 to 30% too narrow, by our tests."], "caution": "The crystal's structure or ground state is in some doubt; see the notes after the results.", "structure": {"origin_choice": 2, "cell": {"a": 4.294, "c": 5.803}, "sites": [["Na", "2a", 0.75, 0.25, 0.75], ["B", "2b", 0.75, 0.25, 0.25], ["H", "8g", 0.25, 0.5175, 0.6295]], "relaxed_in": "r²SCAN", "starting_structure": "a calculated one from the Materials Project"}, "values": {"electron_mass_mₑ": 0.56, "electron_masses_by_direction_mₑ": {"in the ab plane": 0.47, "along c": 0.92}, "electron_density_of_states_mass_mₑ": 0.92, "effective_density_of_conduction_states_at_300_K_per_cm3": 2.2e+19, "conduction_bottom_at": "near k = (0, 0, 0.21)", "distance_to_the_next_conduction_band_eV": 0.63, "hole_mass_mₑ": 2.5, "hole_masses_by_direction_mₑ": {"in the ab plane": 2.0, "along c": 4.6}, "hole_density_of_states_mass_mₑ": 3.9, "effective_density_of_valence_states_at_300_K_per_cm3": 1.9e+20, "valence_top_at": "Γ", "distance_to_the_next_valence_band_eV": 0.0}, "ground_state": {"method": "r²SCAN", "program": "dft", "energy_above_hull_meV_per_atom": 0, "magnetic_order": "none"}, "notes_on_the_results": {"notes": ["Two bands meet at the valence top.", "The remaining notes are on the crystal's structure and ground state.", "The crystal's relaxation began in space group P-42_1c with 12 atoms in the primitive cell, and ended within 0.03 Å of the higher symmetry of space group P4_2/nmc."]}, "run_times": {"this_property": ["r²SCAN single point with band energies, 3 runs (12 atoms, 96 k-points): from 6 s (bands at 60 k-points) to 9 s (bands at 58 k-points) on 4 vCPUs (AMD EPYC), summing to 21 s.", "r²SCAN single point with band energies, 4 runs (12 atoms, 96 k-points): from 6 s (bands at 232 k-points) to 7 s (bands at 320 k-points) on 16 vCPUs (AMD EPYC), summing to 25 s.", "BoltzTraP2, band interpolation and Boltzmann transport (12 atoms, 5 bands, 561 irreducible k-points): 29 s on 4 vCPUs (AMD EPYC).", "Together these used 10 vCPU-minutes."]}}